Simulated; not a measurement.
{"material": "LaIr₂ on diamond(001)", "family": "contacts to diamond", "design": {"semiconductor": "diamond", "face": "(001)", "contact": "LaIr2", "termination": null}, "name": "LaIr₂ on diamond(001)", "semiconductor": "diamond", "semiconductor_face": "(001)", "contact": "LaIr2", "contact_structure": "relaxed from COD 2310884", "contact_space_group": "Fd-3m", "spin": "none, so any magnetic order is left out", "terminating_element": null, "segregated_element": null, "method": "Periodic cells of alternating semiconductor and contact, each with two interfaces and its own orientation of the contact, which takes the strain. The learned potential PET-MAD chose each cell's endings and arrangement. Our DFT code then relaxed all but the semiconductor's middle in r²SCAN (PAW, 480 eV). A barrier joins r²SCAN's Fermi level to the bulk's HSE06 band edges through the electrostatic potential in that middle, with spin–orbit coupling in the valence edge. It and the interface energy are means of the cell's two interfaces. The interface energy is against the bulk semiconductor and the strained contact, whose strain energy is the learned potential's, at the chemical potentials given, which are in the middle of any range that is left free, and against the pure element for any added atoms. That with no reservoir has each cell at the potentials that favour it least, of those that the two crystals allow. A relaxation has settled once its forces are under 0.12 eV/Å and the next step promises under 0.03 eV, or once they are under 0.35 eV/Å and two steps have gained under 0.03 eV.", "check_against_measurements": {"summary": "This method failed its comparison with measurements on such contacts. Against published hole barriers of 38 contacts on bare or terminated diamond, it was 0.62 eV off (root mean square), and 0.31 eV too high on average. The difference between two contacts or terminations was 0.66 eV off, which ties with the 0.67 eV of predicting none. Compounds and interface energies are unchecked. That comparison came before terminated faces were made to keep their order, and a rerun of most of those cases was no better. The calculated gap is 5.30 eV, against a measured 5.47 (as quoted by Baumann and Nemanich, Journal of Applied Physics 83, 2072, 1998). So these values are this method's, and aren't known to be a real contact's.", "properties": {}}, "notes": ["every interface is clean and at 0 K; the search lets the outer 3 to 4 Å of each crystal mix, which for a reactive metal can take up most or all of the contact, as that may be only 11 Å thick", "the search is short and can miss the lowest arrangement, and the barriers have no image lowering or band bending", "the k-mesh is shifted to leave out the zone's centre, so states at a band's very edge aren't sampled; a negative barrier means that the Fermi level lies in the band, and its size is rough", "VASP supplied the band edges' small steps from the k-mesh to the true extrema, and the spin–orbit shift"], "electron_barrier_eV": 4.03, "hole_barrier_eV": 1.27, "hse06_band_gap_eV": 5.3, "interface_energy_J_per_m2": 4.55, "interface_energy_with_no_reservoir_J_per_m2": 4.86, "values_are": "means over the cells", "cells_without_a_result": 0, "barrier_standard_error_eV": 0.13, "barrier_standard_error_is": "from these cells' scatter", "chemical_potentials_against_the_elements_eV": {"C": 0.0, "La": -1.18, "Ir": -0.59}, "cells": [{"contact_face": "(100)", "contact_strains_percent": [3.4, 3.4], "area_angstrom2": 31.7, "formula": "C95Ir14La8", "electron_barrier_eV": 3.9, "hole_barrier_eV": 1.4, "interface_energy_J_per_m2": 4.39, "rough_electron_barriers_at_the_semiconductors_upper_and_lower_faces_from_the_field_in_its_middle_eV": [3.74, 4.05], "k_mesh": [6, 6, 1], "largest_force_eV_per_angstrom": 0.312, "relaxation_settled": true, "thickest_mixed_layer_angstrom": 0.0, "contact_atoms": 22, "contact_atoms_over_3.6_angstrom_from_the_semiconductors": 14, "structure_from_the_learned_potential": {"lattice_angstrom": [[2.518, 5.035, 0.0], [-5.035, 2.518, 0.0], [-2.195, 0.126, 31.407]], "species": ["Ir", "Ir", "La", "Ir", "Ir", "C", "La", "C", "C", "C", "C", "C", "C", "C", "C", "C", "C", "C", "C", "C", "C", "C", "C", "C", "C", "C", "C", "C", "C", "C", "C", "C", "C", "C", "C", "C", "C", "C", "C", "C", "C", "C", "C", "C", "C", "C", "C", "C", "C", "C", "C", "C", "C", "C", "C", "C", "C", "C", "C", "C", "C", "C", "C", "C", "C", "C", "C", "C", "C", "C", "C", "C", "C", "C", "C", "C", "C", "C", "C", "C", "C", "C", "C", "C", "C", "C", "C", "C", "C", "C", "C", "C", "C", "C", "C", "C", "C", "C", "C", "C", "C", "La", "Ir", "Ir", "La", "Ir", "Ir", "La", "Ir", "Ir", "La", "Ir", "Ir", "La", "Ir", "Ir", "La"], "cartesian_positions_angstrom": [[0.142, 1.291, -12.07], [-2.342, 2.66, -12.024], [0.323, 4.42, -11.12], [-4.07, 2.103, -10.115], [-3.084, 4.536, -10.076], [-1.42, 5.253, -9.351], [-1.107, 1.953, -9.244], [1.26, 2.965, -7.992], [1.244, 4.602, -7.964], [-3.756, 2.053, -7.913], [-1.253, 5.466, -7.901], [-2.541, 7.467, -7.146], [0.018, 5.021, -7.128], [-2.515, 5.123, -7.11], [0.086, 2.586, -7.094], [-2.572, 2.455, -7.1], [0.012, 1.266, -6.31], [-2.533, 3.764, -6.313], [-0.057, 3.781, -6.22], [-2.444, 1.252, -6.216], [-2.527, 6.291, -6.14], [-3.78, 3.769, -5.373], [-1.224, 1.265, -5.345], [-1.282, 3.772, -5.348], [-1.249, 6.279, -5.303], [1.247, 3.793, -5.304], [-1.254, 2.518, -4.457], [1.243, 2.513, -4.458], [-3.77, 2.513, -4.456], [-1.262, 5.026, -4.441], [1.266, 5.048, -4.446], [0.0, 5.036, -3.561], [-2.518, 2.518, -3.561], [-2.518, 5.036, -3.561], [0.0, 0.0, -3.561], [0.0, 2.518, -3.561], [0.0, 6.294, -2.67], [-2.518, 3.777, -2.67], [-2.518, 6.294, -2.67], [0.0, 1.259, -2.67], [0.0, 3.777, -2.67], [1.259, 3.777, -1.78], [-1.259, 1.259, -1.78], [-1.259, 3.777, -1.78], [-1.259, 6.294, -1.78], [-3.777, 3.777, -1.78], [1.259, 5.036, -0.89], [-1.259, 2.518, -0.89], [-1.259, 5.036, -0.89], [-3.777, 2.518, -0.89], [1.259, 2.518, -0.89], [-2.518, 5.036, 0.0], [0.0, 0.0, 0.0], [0.0, 2.518, 0.0], [0.0, 5.036, 0.0], [-2.518, 2.518, 0.0], [-2.518, 6.294, 0.89], [0.0, 1.259, 0.89], [0.0, 3.777, 0.89], [-2.518, 1.259, 0.89], [-2.518, 3.777, 0.89], [-1.259, 3.777, 1.78], [-1.259, 6.294, 1.78], [-3.777, 3.777, 1.78], [1.259, 3.777, 1.78], [-1.259, 1.259, 1.78], [-1.259, 5.036, 2.67], [-3.777, 2.518, 2.67], [1.259, 2.518, 2.67], [1.259, 5.036, 2.67], [-1.259, 2.518, 2.67], [0.0, 2.518, 3.561], [0.0, 5.036, 3.561], [-2.518, 2.518, 3.561], [-2.518, 5.036, 3.561], [0.0, 0.0, 3.561], [-2.518, 3.782, 4.445], [-2.518, 6.293, 4.446], [-0.008, 3.766, 4.458], [-0.008, 1.267, 4.454], [0.01, 6.294, 4.462], [-1.25, 6.289, 5.324], [-1.275, 3.752, 5.336], [-3.78, 3.804, 5.336], [1.26, 3.776, 5.339], [-1.256, 1.254, 5.368], [-1.271, 4.982, 6.181], [-3.781, 2.576, 6.196], [-1.269, 2.486, 6.275], [1.277, 5.032, 6.263], [1.245, 2.546, 6.274], [-2.456, 7.466, 7.047], [-0.006, 2.606, 7.121], [-0.028, 5.035, 7.132], [-2.51, 5.02, 7.152], [-2.572, 2.542, 7.166], [-2.05, 6.298, 7.873], [-0.485, 6.294, 7.896], [-0.045, 3.776, 8.021], [-2.471, 3.798, 8.052], [-1.213, 3.988, 8.897], [-0.515, 1.049, 9.174], [-1.224, 5.973, 9.843], [-2.63, 3.391, 10.188], [0.593, 3.529, 11.058], [-4.54, 2.737, 11.936], [-2.049, 1.483, 11.964], [-2.007, 4.643, 12.931], [1.104, 4.611, 13.804], [-0.117, 2.118, 13.766], [-3.288, 2.124, 14.734], [-3.284, 5.231, 15.653], [-0.759, 3.983, 15.669], [-0.788, 0.83, 16.58], [-2.65, 3.37, 17.542], [-1.413, 5.857, 17.538], [0.543, 3.299, 18.39]]}, "structure_relaxed_in_r2scan": {"lattice_angstrom": [[2.518, 5.035, 0.0], [-5.035, 2.518, 0.0], [-2.625, 0.352, 31.557]], "species": ["Ir", "Ir", "La", "Ir", "Ir", "C", "La", "C", "C", "C", "C", "C", "C", "C", "C", "C", "C", "C", "C", "C", "C", "C", "C", "C", "C", "C", "C", "C", "C", "C", "C", "C", "C", "C", "C", "C", "C", "C", "C", "C", "C", "C", "C", "C", "C", "C", "C", "C", "C", "C", "C", "C", "C", "C", "C", "C", "C", "C", "C", "C", "C", "C", "C", "C", "C", "C", "C", "C", "C", "C", "C", "C", "C", "C", "C", "C", "C", "C", "C", "C", "C", "C", "C", "C", "C", "C", "C", "C", "C", "C", "C", "C", "C", "C", "C", "C", "C", "C", "C", "C", "C", "La", "Ir", "Ir", "La", "Ir", "Ir", "La", "Ir", "Ir", "La", "Ir", "Ir", "La", "Ir", "Ir", "La"], "cartesian_positions_angstrom": [[0.473, 0.98, -12.234], [-1.862, 2.4, -12.221], [0.666, 4.171, -11.052], [-3.636, 1.923, -10.245], [-2.512, 4.211, -10.473], [-1.325, 5.202, -9.376], [-0.645, 1.591, -9.366], [1.203, 2.987, -7.933], [1.223, 4.582, -7.994], [-3.7, 2.045, -7.984], [-1.262, 5.449, -7.922], [-2.518, 7.467, -7.178], [0.0, 5.022, -7.125], [-2.542, 5.101, -7.146], [0.061, 2.606, -7.056], [-2.554, 2.45, -7.097], [0.012, 1.266, -6.307], [-2.533, 3.769, -6.315], [-0.081, 3.798, -6.199], [-2.45, 1.242, -6.222], [-2.517, 6.293, -6.176], [-3.778, 3.768, -5.379], [-1.235, 1.253, -5.348], [-1.293, 3.784, -5.337], [-1.25, 6.289, -5.318], [1.246, 3.791, -5.314], [-1.262, 2.516, -4.458], [1.254, 2.513, -4.461], [-3.77, 2.519, -4.457], [-1.272, 5.037, -4.445], [1.267, 5.039, -4.443], [0.0, 5.036, -3.561], [-2.518, 2.518, -3.561], [-2.518, 5.036, -3.561], [0.0, 0.0, -3.561], [0.0, 2.518, -3.561], [0.0, 6.294, -2.67], [-2.518, 3.777, -2.67], [-2.518, 6.294, -2.67], [0.0, 1.259, -2.67], [0.0, 3.777, -2.67], [1.259, 3.777, -1.78], [-1.259, 1.259, -1.78], [-1.259, 3.777, -1.78], [-1.259, 6.294, -1.78], [-3.777, 3.777, -1.78], [1.259, 5.036, -0.89], [-1.259, 2.518, -0.89], [-1.259, 5.036, -0.89], [-3.777, 2.518, -0.89], [1.259, 2.518, -0.89], [-2.518, 5.036, 0.0], [0.0, 0.0, 0.0], [0.0, 2.518, 0.0], [0.0, 5.036, 0.0], [-2.518, 2.518, 0.0], [-2.518, 6.294, 0.89], [0.0, 1.259, 0.89], [0.0, 3.777, 0.89], [-2.518, 1.259, 0.89], [-2.518, 3.777, 0.89], [-1.259, 3.777, 1.78], [-1.259, 6.294, 1.78], [-3.777, 3.777, 1.78], [1.259, 3.777, 1.78], [-1.259, 1.259, 1.78], [-1.259, 5.036, 2.67], [-3.777, 2.518, 2.67], [1.259, 2.518, 2.67], [1.259, 5.036, 2.67], [-1.259, 2.518, 2.67], [0.0, 2.518, 3.561], [0.0, 5.036, 3.561], [-2.518, 2.518, 3.561], [-2.518, 5.036, 3.561], [0.0, 0.0, 3.561], [-2.521, 3.777, 4.44], [-2.518, 6.298, 4.452], [0.005, 3.77, 4.455], [-0.003, 1.267, 4.454], [0.006, 6.291, 4.455], [-1.249, 6.288, 5.324], [-1.268, 3.755, 5.324], [-3.774, 3.801, 5.326], [1.26, 3.779, 5.352], [-1.259, 1.25, 5.365], [-1.261, 4.976, 6.194], [-3.764, 2.578, 6.191], [-1.267, 2.485, 6.278], [1.273, 5.033, 6.28], [1.242, 2.542, 6.271], [-2.448, 7.504, 7.043], [-0.01, 2.593, 7.116], [-0.035, 5.008, 7.145], [-2.522, 5.026, 7.14], [-2.559, 2.542, 7.163], [-2.056, 6.295, 7.878], [-0.516, 6.29, 7.904], [-0.006, 3.731, 8.11], [-2.477, 3.803, 8.043], [-1.288, 3.964, 8.892], [-0.743, 0.792, 9.286], [-1.263, 5.969, 9.845], [-2.759, 3.35, 10.153], [0.412, 3.348, 10.94], [-4.56, 2.649, 12.015], [-2.211, 1.364, 12.027], [-2.136, 4.573, 12.897], [0.953, 4.504, 13.728], [-0.181, 2.047, 13.699], [-3.385, 2.011, 14.79], [-3.425, 5.143, 15.674], [-0.789, 3.904, 15.686], [-0.839, 0.792, 16.571], [-2.717, 3.326, 17.539], [-1.5, 5.705, 17.545], [0.488, 3.306, 18.467]]}}, {"contact_face": "(100)", "contact_strains_percent": [-1.9, -1.9], "area_angstrom2": 57.1, "formula": "C165Ir24La14", "electron_barrier_eV": 4.16, "hole_barrier_eV": 1.14, "interface_energy_J_per_m2": 4.7, "k_mesh": [4, 4, 1], "largest_force_eV_per_angstrom": 0.236, "relaxation_settled": true, "thickest_mixed_layer_angstrom": 0.0, "contact_atoms": 38, "contact_atoms_over_3.6_angstrom_from_the_semiconductors": 24, "structure_from_the_learned_potential": {"lattice_angstrom": [[7.553, 0.0, 0.0], [0.0, 7.553, 0.0], [1.223, -0.512, 29.771]], "species": ["Ir", "Ir", "Ir", "Ir", "La", "La", "Ir", "Ir", "Ir", "Ir", "La", "La", "C", "C", "C", "C", "C", "C", "C", "C", "C", "C", "C", "C", "C", "C", "C", "C", "C", "C", "C", "C", "C", "C", "C", "C", "C", "C", "C", "C", "C", "C", "C", "C", "C", "C", "C", "C", "C", "C", "C", "C", "C", "C", "C", "C", "C", "C", "C", "C", "C", "C", "C", "C", "C", "C", "C", "C", "C", "C", "C", "C", "C", "C", "C", "C", "C", "C", "C", "C", "C", "C", "C", "C", "C", "C", "C", "C", "C", "C", "C", "C", "C", "C", "C", "C", "C", "C", "C", "C", "C", "C", "C", "C", "C", "C", "C", "C", "C", "C", "C", "C", "C", "C", "C", "C", "C", "C", "C", "C", "C", "C", "C", "C", "C", "C", "C", "C", "C", "C", "C", "C", "C", "C", "C", "C", "C", "C", "C", "C", "C", "C", "C", "C", "C", "C", "C", "C", "C", "C", "C", "C", "C", "C", "C", "C", "C", "C", "C", "C", "C", "C", "C", "C", "C", "C", "C", "C", "C", "C", "C", "C", "C", "C", "C", "C", "C", "La", "La", "Ir", "Ir", "Ir", "Ir", "La", "La", "Ir", "Ir", "Ir", "Ir", "La", "La", "Ir", "Ir", "Ir", "Ir", "La", "La", "Ir", "Ir", "Ir", "Ir", "La", "La"], "cartesian_positions_angstrom": [[1.971, 6.252, -11.95], [3.828, 0.6, -11.927], [0.029, 4.376, -11.909], [5.737, 2.488, -11.824], [2.903, 3.418, -11.215], [6.635, 7.278, -10.736], [1.842, 0.598, -10.062], [5.825, 4.514, -9.958], [3.795, 6.279, -9.898], [0.098, 2.57, -9.401], [1.218, 5.153, -9.142], [4.608, 1.701, -9.035], [1.55, 1.826, -8.214], [6.302, 5.494, -7.991], [1.337, 0.306, -7.977], [6.307, 7.165, -7.969], [3.786, 7.021, -7.872], [3.761, 5.486, -7.859], [2.456, 2.39, -7.206], [7.548, 0.007, -7.168], [7.032, 2.541, -7.126], [5.06, 5.121, -7.118], [5.083, 7.443, -7.107], [2.532, 7.483, -7.103], [2.568, 5.074, -7.061], [7.449, 5.131, -7.062], [5.481, 2.541, -6.991], [2.513, 3.74, -6.368], [7.464, 3.824, -6.307], [7.486, 1.265, -6.272], [5.081, 3.797, -6.264], [2.576, 1.228, -6.25], [5.091, 1.248, -6.242], [0.041, 6.32, -6.205], [2.458, 6.269, -6.177], [5.056, 6.288, -6.123], [1.234, 3.771, -5.427], [3.788, 3.745, -5.395], [1.254, 1.265, -5.371], [3.802, 1.261, -5.36], [6.309, 1.217, -5.308], [1.25, 6.288, -5.304], [6.286, 3.83, -5.295], [3.77, 6.296, -5.3], [6.311, 6.32, -5.284], [1.252, 2.53, -4.494], [3.787, 2.513, -4.47], [3.768, 5.021, -4.462], [1.249, 5.02, -4.46], [1.25, 7.556, -4.454], [6.292, 2.519, -4.448], [3.783, 0.004, -4.445], [6.305, 5.052, -4.425], [6.3, 0.004, -4.418], [0.0, 0.0, -3.561], [0.0, 2.518, -3.561], [0.0, 5.036, -3.561], [2.518, 0.0, -3.561], [2.518, 2.518, -3.561], [2.518, 5.036, -3.561], [5.036, 0.0, -3.561], [5.036, 2.518, -3.561], [5.036, 5.036, -3.561], [0.0, 1.259, -2.67], [0.0, 3.777, -2.67], [0.0, 6.294, -2.67], [2.518, 1.259, -2.67], [2.518, 3.777, -2.67], [2.518, 6.294, -2.67], [5.036, 1.259, -2.67], [5.036, 3.777, -2.67], [5.036, 6.294, -2.67], [1.259, 6.294, -1.78], [1.259, 1.259, -1.78], [1.259, 3.777, -1.78], [3.777, 6.294, -1.78], [3.777, 1.259, -1.78], [3.777, 3.777, -1.78], [6.294, 6.294, -1.78], [6.294, 1.259, -1.78], [6.294, 3.777, -1.78], [1.259, 7.553, -0.89], [1.259, 2.518, -0.89], [1.259, 5.036, -0.89], [3.777, 7.553, -0.89], [3.777, 2.518, -0.89], [3.777, 5.036, -0.89], [6.294, 7.553, -0.89], [6.294, 2.518, -0.89], [6.294, 5.036, -0.89], [2.518, 5.036, 0.0], [2.518, 0.0, 0.0], [2.518, 2.518, 0.0], [5.036, 5.036, 0.0], [5.036, 0.0, 0.0], [5.036, 2.518, 0.0], [7.553, 5.036, 0.0], [7.553, 0.0, 0.0], [7.553, 2.518, 0.0], [2.518, 6.294, 0.89], [2.518, 1.259, 0.89], [2.518, 3.777, 0.89], [5.036, 6.294, 0.89], [5.036, 1.259, 0.89], [5.036, 3.777, 0.89], [7.553, 6.294, 0.89], [7.553, 1.259, 0.89], [7.553, 3.777, 0.89], [3.777, 3.777, 1.78], [3.777, 6.294, 1.78], [3.777, 1.259, 1.78], [6.294, 3.777, 1.78], [6.294, 6.294, 1.78], [6.294, 1.259, 1.78], [1.259, 3.777, 1.78], [1.259, 6.294, 1.78], [1.259, 1.259, 1.78], [3.777, 5.036, 2.67], [3.777, 7.553, 2.67], [3.777, 2.518, 2.67], [6.294, 5.036, 2.67], [6.294, 7.553, 2.67], [6.294, 2.518, 2.67], [1.259, 5.036, 2.67], [1.259, 7.553, 2.67], [1.259, 2.518, 2.67], [5.036, 2.518, 3.561], [5.036, 5.036, 3.561], [5.036, 0.0, 3.561], [7.553, 2.518, 3.561], [7.553, 5.036, 3.561], [7.553, 0.0, 3.561], [2.518, 2.518, 3.561], [2.518, 5.036, 3.561], [2.518, 0.0, 3.561], [0.002, 6.302, 4.418], [2.505, 6.307, 4.428], [7.548, 3.783, 4.45], [5.033, 6.291, 4.451], [7.532, 1.245, 4.457], [2.528, 1.25, 4.463], [2.536, 3.769, 4.46], [5.034, 3.787, 4.469], [5.028, 1.254, 4.492], [1.264, 3.774, 5.3], [1.237, 6.309, 5.295], [6.341, 6.302, 5.313], [1.253, 1.247, 5.302], [3.723, 6.294, 5.309], [6.283, 3.794, 5.357], [6.282, 1.252, 5.398], [3.804, 3.782, 5.405], [3.787, 1.227, 5.42], [1.263, 5.054, 6.128], [1.282, 2.458, 6.178], [1.237, 0.044, 6.214], [6.303, 5.077, 6.242], [6.324, 2.582, 6.262], [3.747, 5.084, 6.27], [6.288, 7.469, 6.285], [3.73, 7.476, 6.318], [3.806, 2.498, 6.375], [5.013, 5.472, 6.992], [2.426, 7.439, 7.072], [2.474, 2.577, 7.068], [0.1, 5.085, 7.11], [0.069, 2.531, 7.114], [2.424, 5.051, 7.12], [5.004, 7.024, 7.134], [7.548, 7.547, 7.176], [5.161, 2.461, 7.213], [2.053, 3.763, 7.868], [0.518, 3.789, 7.88], [0.384, 6.302, 7.978], [7.244, 1.336, 7.984], [2.055, 6.293, 7.996], [5.721, 1.553, 8.221], [5.836, 4.59, 9.042], [2.412, 1.214, 9.143], [4.976, 0.1, 9.408], [1.272, 3.789, 9.905], [3.041, 5.816, 9.966], [6.96, 1.839, 10.069], [0.268, 6.634, 10.72], [4.134, 2.9, 11.238], [5.065, 5.732, 11.824], [3.17, 0.019, 11.914], [6.965, 3.832, 11.929], [1.311, 1.965, 11.946], [6.035, 0.91, 12.926], [2.181, 4.843, 12.942], [6.966, 5.76, 13.858], [3.23, 1.938, 13.903], [5.066, 3.882, 13.902], [1.315, 0.058, 13.867], [0.334, 2.898, 14.861], [4.108, 6.682, 14.915], [1.273, 5.724, 15.917], [5.112, 1.983, 15.862], [3.168, 3.816, 15.885], [6.976, 0.075, 15.91], [2.137, 1.012, 16.846], [6.064, 4.856, 16.842]]}, "structure_relaxed_in_r2scan": {"lattice_angstrom": [[7.553, 0.0, 0.0], [0.0, 7.553, 0.0], [1.19, -0.368, 29.819]], "species": ["Ir", "Ir", "Ir", "Ir", "La", "La", "Ir", "Ir", "Ir", "Ir", "La", "La", "C", "C", "C", "C", "C", "C", "C", "C", "C", "C", "C", "C", "C", "C", "C", "C", "C", "C", "C", "C", "C", "C", "C", "C", "C", "C", "C", "C", "C", "C", "C", "C", "C", "C", "C", "C", "C", "C", "C", "C", "C", "C", "C", "C", "C", "C", "C", "C", "C", "C", "C", "C", "C", "C", "C", "C", "C", "C", "C", "C", "C", "C", "C", "C", "C", "C", "C", "C", "C", "C", "C", "C", "C", "C", "C", "C", "C", "C", "C", "C", "C", "C", "C", "C", "C", "C", "C", "C", "C", "C", "C", "C", "C", "C", "C", "C", "C", "C", "C", "C", "C", "C", "C", "C", "C", "C", "C", "C", "C", "C", "C", "C", "C", "C", "C", "C", "C", "C", "C", "C", "C", "C", "C", "C", "C", "C", "C", "C", "C", "C", "C", "C", "C", "C", "C", "C", "C", "C", "C", "C", "C", "C", "C", "C", "C", "C", "C", "C", "C", "C", "C", "C", "C", "C", "C", "C", "C", "C", "C", "C", "C", "C", "C", "C", "C", "La", "La", "Ir", "Ir", "Ir", "Ir", "La", "La", "Ir", "Ir", "Ir", "Ir", "La", "La", "Ir", "Ir", "Ir", "Ir", "La", "La", "Ir", "Ir", "Ir", "Ir", "La", "La"], "cartesian_positions_angstrom": [[2.067, 6.186, -12.028], [3.874, 0.573, -11.968], [0.129, 4.297, -11.973], [5.788, 2.484, -11.896], [2.966, 3.318, -11.21], [6.662, 7.22, -10.729], [1.841, 0.529, -10.093], [5.86, 4.472, -9.999], [3.783, 6.259, -9.893], [0.117, 2.563, -9.403], [1.221, 5.124, -9.274], [4.722, 1.642, -9.071], [1.541, 1.861, -8.185], [6.32, 5.497, -8.015], [1.335, 0.338, -7.995], [6.312, 7.167, -7.99], [3.774, 7.02, -7.881], [3.761, 5.504, -7.884], [2.43, 2.391, -7.194], [7.554, 0.018, -7.174], [7.03, 2.548, -7.118], [5.055, 5.109, -7.12], [5.078, 7.441, -7.117], [2.526, 7.495, -7.11], [2.562, 5.079, -7.061], [7.427, 5.13, -7.044], [5.465, 2.536, -7.018], [2.497, 3.742, -6.367], [7.474, 3.823, -6.304], [7.478, 1.272, -6.277], [5.078, 3.794, -6.267], [2.582, 1.225, -6.24], [5.086, 1.239, -6.247], [0.047, 6.33, -6.214], [2.462, 6.277, -6.178], [5.055, 6.286, -6.132], [1.232, 3.756, -5.413], [3.781, 3.745, -5.399], [1.253, 1.257, -5.381], [3.808, 1.26, -5.358], [6.296, 1.222, -5.314], [1.25, 6.296, -5.307], [6.278, 3.829, -5.304], [3.771, 6.292, -5.3], [6.308, 6.313, -5.288], [1.254, 2.511, -4.484], [3.785, 2.514, -4.468], [3.767, 5.02, -4.463], [1.251, 5.025, -4.465], [1.25, 7.559, -4.449], [6.292, 2.523, -4.447], [3.782, 0.001, -4.444], [6.306, 5.051, -4.425], [6.302, 0.001, -4.421], [0.0, 0.0, -3.561], [0.0, 2.518, -3.561], [0.0, 5.036, -3.561], [2.518, 0.0, -3.561], [2.518, 2.518, -3.561], [2.518, 5.036, -3.561], [5.036, 0.0, -3.561], [5.036, 2.518, -3.561], [5.036, 5.036, -3.561], [0.0, 1.259, -2.67], [0.0, 3.777, -2.67], [0.0, 6.294, -2.67], [2.518, 1.259, -2.67], [2.518, 3.777, -2.67], [2.518, 6.294, -2.67], [5.036, 1.259, -2.67], [5.036, 3.777, -2.67], [5.036, 6.294, -2.67], [1.259, 6.294, -1.78], [1.259, 1.259, -1.78], [1.259, 3.777, -1.78], [3.777, 6.294, -1.78], [3.777, 1.259, -1.78], [3.777, 3.777, -1.78], [6.294, 6.294, -1.78], [6.294, 1.259, -1.78], [6.294, 3.777, -1.78], [1.259, 7.553, -0.89], [1.259, 2.518, -0.89], [1.259, 5.036, -0.89], [3.777, 7.553, -0.89], [3.777, 2.518, -0.89], [3.777, 5.036, -0.89], [6.294, 7.553, -0.89], [6.294, 2.518, -0.89], [6.294, 5.036, -0.89], [2.518, 5.036, 0.0], [2.518, 0.0, 0.0], [2.518, 2.518, 0.0], [5.036, 5.036, 0.0], [5.036, 0.0, 0.0], [5.036, 2.518, 0.0], [7.553, 5.036, 0.0], [7.553, 0.0, 0.0], [7.553, 2.518, 0.0], [2.518, 6.294, 0.89], [2.518, 1.259, 0.89], [2.518, 3.777, 0.89], [5.036, 6.294, 0.89], [5.036, 1.259, 0.89], [5.036, 3.777, 0.89], [7.553, 6.294, 0.89], [7.553, 1.259, 0.89], [7.553, 3.777, 0.89], [3.777, 3.777, 1.78], [3.777, 6.294, 1.78], [3.777, 1.259, 1.78], [6.294, 3.777, 1.78], [6.294, 6.294, 1.78], [6.294, 1.259, 1.78], [1.259, 3.777, 1.78], [1.259, 6.294, 1.78], [1.259, 1.259, 1.78], [3.777, 5.036, 2.67], [3.777, 7.553, 2.67], [3.777, 2.518, 2.67], [6.294, 5.036, 2.67], [6.294, 7.553, 2.67], [6.294, 2.518, 2.67], [1.259, 5.036, 2.67], [1.259, 7.553, 2.67], [1.259, 2.518, 2.67], [5.036, 2.518, 3.561], [5.036, 5.036, 3.561], [5.036, 0.0, 3.561], [7.553, 2.518, 3.561], [7.553, 5.036, 3.561], [7.553, 0.0, 3.561], [2.518, 2.518, 3.561], [2.518, 5.036, 3.561], [2.518, 0.0, 3.561], [-0.001, 6.302, 4.42], [2.503, 6.305, 4.426], [7.551, 3.783, 4.445], [5.032, 6.292, 4.449], [7.544, 1.249, 4.449], [2.536, 1.251, 4.463], [2.532, 3.768, 4.46], [5.044, 3.786, 4.471], [5.034, 1.255, 4.489], [1.262, 3.772, 5.299], [1.239, 6.306, 5.288], [6.333, 6.298, 5.317], [1.259, 1.25, 5.301], [3.724, 6.279, 5.307], [6.296, 3.804, 5.365], [6.292, 1.252, 5.383], [3.806, 3.784, 5.399], [3.793, 1.234, 5.423], [1.269, 5.054, 6.135], [1.277, 2.46, 6.175], [1.224, 0.048, 6.211], [6.313, 5.085, 6.248], [6.33, 2.578, 6.246], [3.758, 5.078, 6.27], [6.286, 7.479, 6.281], [3.73, 7.471, 6.308], [3.812, 2.504, 6.369], [5.016, 5.466, 7.02], [2.42, 7.427, 7.049], [2.473, 2.566, 7.06], [0.111, 5.073, 7.118], [0.062, 2.521, 7.113], [2.446, 5.052, 7.121], [5.008, 7.029, 7.119], [7.54, 7.548, 7.18], [5.164, 2.427, 7.198], [2.052, 3.762, 7.885], [0.535, 3.771, 7.884], [0.391, 6.304, 7.993], [7.22, 1.331, 7.999], [2.059, 6.313, 8.019], [5.695, 1.536, 8.187], [5.912, 4.725, 9.069], [2.44, 1.225, 9.263], [4.993, 0.12, 9.418], [1.292, 3.785, 9.891], [3.074, 5.866, 9.997], [7.025, 1.853, 10.096], [0.337, 6.666, 10.726], [4.235, 2.972, 11.216], [5.066, 5.784, 11.89], [3.247, 0.124, 11.977], [6.994, 3.889, 11.972], [1.37, 2.068, 12.024], [6.092, 0.97, 12.928], [2.232, 4.911, 12.941], [7.003, 5.821, 13.915], [3.264, 2.026, 13.948], [5.105, 3.968, 13.934], [1.365, 0.14, 13.906], [0.385, 2.992, 14.881], [4.165, 6.782, 14.939], [1.324, 5.805, 15.91], [5.161, 2.086, 15.887], [3.225, 3.926, 15.872], [7.019, 0.18, 15.917], [2.162, 1.089, 16.87], [6.097, 4.95, 16.893]]}}], "notes_on_the_results": {"notes": ["the search could add or remove atoms at the chemical potentials given, as if from a reservoir, and the interface energy includes what that gained; had the two crystals been their only source, with pure elements left over, the same cells would give 4.86 J/m², or less if those elements reacted in turn"]}, "run_times": ["structure search with the learned potential PET-MAD, 2 runs (117 to 203 atoms): 853 to 1,382 s each on 16 vCPUs (AMD EPYC).", "r²SCAN relaxation in our DFT code, 2 runs (117 to 203 atoms): 175 to 533 s each on 16 vCPUs (AMD EPYC, Intel Xeon).", "r²SCAN single point in our DFT code (117 atoms): 213 s on 16 vCPUs (AMD EPYC).", "r²SCAN single point in our DFT code (203 atoms): 170 s on 16 vCPUs (AMD EPYC)."]}